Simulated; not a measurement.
{"formula": "BaMg9Al2", "space_group": "I4_1/amd", "property": "relaxed structure and formation energy", "method": {"name": "r²SCAN", "program": "dft", "known_error": "On alloys and other crystals with few anions or none in our tests, it missed measured formation enthalpies by 0.05 eV per atom and volumes by 1.5% on average. Its competing phases and elements may have used any of our builds. Put on one zero, their energies agreed within 0.13 meV per atom in nine of ten, but about one magnetic run in fifty ended in another state."}, "notes": ["A learned potential took the relaxation's first steps, and DFT finished it. No distortion of lower symmetry was looked for, except any that an order of spins or orbitals brings, so the crystal may be unstable against one.", "The hull is built from a list of measured and predicted phases of these elements, in the same method. Most of those were relaxed by a learned potential and then loosely by DFT, which in a few left the potential's cell as it was.", "The states at the Fermi level are averaged over about 0.1 eV.", "A label such as Mg1 counts that element's sites, in the structure's order.", "The formation energy is relative to bcc Ba, hcp Mg and fcc Al.", "Our list of phases has no other structure of this formula, so none was compared."], "values": {"formation_energy_eV_per_atom": -0.082, "energy_above_hull_meV_per_atom": 4, "cohesive_energy_eV_per_atom": 2.13, "band_gap_eV": 0.0, "states_at_fermi_level_per_eV_per_atom": 0.46, "unenhanced_sommerfeld_coefficient_mJ_per_K2_per_mol_of_atoms": 1.07, "density_g_per_cm3": 2.33, "volume_Å3_per_atom": 24.3, "magnetic_order": "none", "dimensions_of_bonding": 3, "is_polar": false, "nearest_neighbours_Å": {"Mg–Al": 2.93, "Ba–Mg": 3.79}, "neighbours": {"Ba": "18 Mg (8 at 3.79, 2 at 3.95 and 8 at 3.96 Å) and 4 Al at 4.24 Å", "Mg1": "4 Al at 3.19 Å, 8 Mg at 3.23 Å and 2 Ba at 3.95 Å", "Mg2": "2 Al at 2.93 and 2.95 Å, 8 Mg at 3.01 to 3.26 Å and 2 Ba at 3.79 and 3.96 Å", "Al": "10 Mg (4 at 2.93, 4 at 2.95 and 2 at 3.19 Å) and 2 Ba at 4.24 Å"}, "lowest_mixture_of_other_formulas": [{"formula": "BaMg11", "space_group": "I4_1/amd", "share_of_atoms": 0.5, "formation_energy_eV_per_atom": -0.057, "structure_is_from": "Alexandria"}, {"formula": "Mg", "share_of_atoms": 0.292}, {"formula": "BaAl4", "space_group": "I4/mmm", "share_of_atoms": 0.208, "formation_energy_eV_per_atom": -0.28, "structure_is_from": "the Materials Project"}], "energy_above_that_mixture_meV_per_atom": 4}, "structure": {"origin_choice": 2, "cell": {"a": 12.144, "c": 7.91}, "sites": [["Ba", "4a", 0, 0.75, 0.125], ["Mg", "4b", 0, 0.25, 0.375], ["Mg", "32i", 0.1239, 0.0485, 0.1873], ["Al", "8d", 0, 0, 0.5]], "relaxed_in": "r²SCAN", "before_relaxation": {"source": "a calculated one from the Alexandria database", "space_group": "I4_1/amd", "origin_choice": 2, "cell": {"a": 12.213, "c": 7.908}, "sites": [["Ba", "4a", 0, 0.75, 0.125], ["Mg", "4b", 0, 0.25, 0.375], ["Mg", "32i", 0.1234, 0.0488, 0.1862], ["Al", "8d", 0, 0, 0.5]]}}, "notes_on_the_results": {"notes": ["The relaxed crystal is itself among the listed phases, one from Alexandria.", "No moments survive from a start with parallel spins."]}, "run_times": {"relaxation_and_ground_state": ["The learned potential PET-MAD, first guess at the structure, which DFT may not use (24 atoms): 13 s on 4 vCPUs (AMD EPYC).", "r²SCAN single point, 2 runs (24 atoms): 14 s (81 k-points, light settings) and 29 s (3×3×3 k-mesh, spin-polarised) on 4 vCPUs (AMD EPYC).", "r²SCAN single point, 2 runs (24 atoms): 8 s (81 k-points, spin-polarised, light settings) and 10 s (160 k-points) on 16 vCPUs (AMD EPYC).", "r²SCAN relaxation (24 atoms, 81 k-points, 4 steps): 16 s on 16 vCPUs (AMD EPYC).", "r²SCAN single point with band energies (24 atoms, 96 k-points, bands at 50 k-points): 15 s on 16 vCPUs (AMD EPYC).", "Together these used 17 vCPU-minutes."]}}